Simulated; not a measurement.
{"formula": "Au2BiSb", "space_group": "Pmmn", "property": "Bader charges", "method": {"name": "r²SCAN+rVV10, with Bader's analysis of the density", "program": "our DFT code", "known_error": "In our tests on over 100 crystals, our DFT code's and VASP's mean charges of an element differed by 0.01 e in the median, and by about 0.3 e at most, in perchlorates, where our DFT code's match a calculation with all the electrons."}, "notes": ["A Bader charge is not an oxidation state: in a salt it's usually smaller, and in an alloy it also counts how the atoms share the space.", "Our own script averages the atoms' charges, and gives any maximum of the density on a bond between two like atoms of a non-metal or metalloid to those atoms.", "Electrons between the atoms, as in an electride, count as an atom's unless the density has a maximum there.", "The values leave out spin–orbit coupling."], "structure": {"origin_choice": 2, "cell": {"a": 4.481, "b": 5.564, "c": 7.772}, "sites": [["Au", "4e", 0.25, 0.5007, 0.2331], ["Bi", "2a", 0.25, 0.25, 0.5802], ["Sb", "2b", 0.25, 0.75, 0.9095]], "relaxed_in": "r²SCAN+rVV10", "starting_structure": "a calculated one from the Alexandria database"}, "values": {"mean_charges_e": {"Au": -0.5, "Bi": 0.52, "Sb": 0.48}, "mean_basin_volumes_Å3": {"Au": 22.8, "Bi": 27.0, "Sb": 24.3}}, "ground_state": {"method": "r²SCAN+rVV10", "program": "our DFT code", "energy_above_hull_meV_per_atom": 29, "magnetic_order": "none"}, "run_times": {"this_property": ["Our DFT code, r²SCAN+rVV10 single point with Bader charges (8 atoms, 480 k-points): 11 s on 16 vCPUs (AMD EPYC)."]}}